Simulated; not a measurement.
{"subject": "Diffusion of one Ti adatom on Al(111)", "series": ["Adatoms on Al(111), in which the adatom changes", "Ti adatoms on metals' close-packed faces, in which the substrate's metal changes"], "substrate": "The cell has Al₆₄ and one adatom, in 11.28 × 11.28 Å at 60°, and is 22.4 Å high. It was cut from the fcc crystal (a = 3.990 Å in r²SCAN+rVV10), with close-packed rows along x, and its lowest 32 atoms are held. The clean slab was relaxed in each semilocal method, also from one random shake, which found nothing lower by over 0.02 eV. No other reconstruction was tried, whatever the real face does.", "method": {"r²SCAN+rVV10": "Plane-wave PAW in the DFT code, with a cutoff of 450 eV (the middle of a smooth one), 3 × 3 k-points centred on Γ, Gaussian smearing of 0.15 eV extrapolated to zero, and a dipole correction. Spin is collinear, with a free moment. Each site and saddle is converged to 0.03 eV/Å on DFT's own forces, and each saddle's DFT curvature along its path is negative or nearly zero, unless a doubt says otherwise. Forces had an SCF tolerance of 1e-6 eV an atom, which is looser than the default. Each energy had the default, and the program's search for lower electronic states.", "PBEsol": "Converged in the same way at its own lattice constant (+0.6%), with a cutoff of 420 eV. Its points began at r²SCAN+rVV10's, and it had no search of its own for other sites or paths.", "RPBE": "Converged in the same way at its own lattice constant (+1.9%), with a cutoff of 420 eV. Its points began at r²SCAN+rVV10's, and it had no search of its own for other sites or paths.", "search": "The learned potential PET-MAD-S v1.6.0 and then PET-OMAD-S v1.0.0, corrected to this case's 17 r²SCAN+rVV10 points, proposed the structures. From 6 unlike places it found 1 site and traced 2 paths between sites, and 3 exchanges with one surface atom, of which DFT followed the lowest if it came within about 0.6 eV of the hops. Every energy here is DFT's, but which sites a saddle joins, and the stability of each point in other directions, rest on that corrected potential. An exchange that DFT didn't follow can still end far below the adatom's lowest site.", "left_out": "The energies have no zero-point or thermal part, and no spin–orbit coupling. The cell is neutral, and the surface has no defects but those named."}, "known_errors": ["Against 87 measured barriers on flat faces, mostly of metals, r²SCAN+rVV10's median error is 26% (0.08 eV), more often too high than too low, which misses our mark of 20%. Between cases that share an adatom or a substrate and differ by over 0.1 eV, it has the right order in 169 of 186 pairs, with a mean error of 47% of the mean difference. The measurements have errors too, and those of different laboratories sometimes differ severalfold. On the 67 that all three have, the median errors are 25% in r²SCAN+rVV10, 26% in PBEsol and 19% in RPBE.", "Against 26 measured adsorption energies of metal atoms, nearly all on metals, r²SCAN+rVV10's median error is 26% (0.53 eV; always guessing the measured median gives 15%), and it binds too strongly in 21. That misses our mark of 10%.", "A harder search from other starts, begun on another potential, was made for 24 random cases of this sort. It changed none of 31 barriers by over 0.03 eV, and 2 more had a value in only one of the searches. Rearranged structures are only met by chance, and it met one over 0.1 eV below the usual search's lowest in 1 of those cases. In one its lowest site was 1.6 eV (20%) higher.", "In 15 random cases on flat metals, two more layers with a finer k-mesh and more vacuum changed barriers by a mean of 0.01 eV (2% of their mean size) and at most 0.03 eV, and adsorption energies by a mean of 0.04 eV (1% or less of their mean size) and at most 0.14 eV. In 1 case the larger cell gave no barrier. In one more the two cells' lowest sites were unlike structures, 2.8 eV apart.", "In 11 random cases on flat metals, a wider cell changed barriers by a mean of 0.01 eV (3% of their mean size) and at most 0.07 eV, and adsorption energies by a mean of 0.04 eV (1% of their mean size) and at most 0.11 eV. In one more the two cells' lowest sites were unlike structures, 1.1 eV apart."], "meanings": "An adsorption energy is from the clean slab and the free atom, and is negative where the atom binds. A barrier for hopping is the highest saddle on the lowest route that was found from the adatom's lowest site to a copy of it, less that site's energy. A structure counts as rearranged, and not as a site, if an atom of the slab has left its place, or if the adatom lies over 2 Å below where it would touch the slab from above (by covalent radii).", "energies_eV": {"barrier for hopping, in the easiest direction": {"r²SCAN+rVV10": 0.139, "PBEsol": 0.14, "RPBE": 0.151}, "adsorption energy": {"r²SCAN+rVV10": -2.951, "PBEsol": -3.709, "RPBE": -2.966}}, "agreement_between_methods": ["The barrier for hopping spans 0.012 eV among these 3 methods, or 8% of their mean size.", "The adsorption energy spans 0.758 eV among these 3 methods, or 24% of their mean size.", "They agree on the sign of each energy that more than one of them gives."], "rates_per_second": {"about": "At 25, 100, 250 and 400 °C, for crossing one copy of that saddle from the site that its barrier counts from, by transition-state theory with no tunnelling or recrossing. Every method takes r²SCAN+rVV10's prefactors, which treat the adatom alone, on a held slab, as a quantum harmonic oscillator. The prefactors haven't been checked against measurements, and an error of 0.1 eV in a barrier changes a rate 49-fold at 25 °C and 5.6-fold at 400 °C.", "hopping, in the easiest direction": {"prefactor": "3.1e12, 3.0e12, 3.0e12, 3.0e12 (from vibrations of 2.5, 4.0 and 5.9 THz at the site, and 3.4 and 5.8 THz across the saddle)", "note": "The barrier is under 3 kT from 400 °C in r²SCAN+rVV10, PBEsol and RPBE. The motion is then no longer by separate hops, and the rate is only a scale.", "r²SCAN+rVV10": "1.4e10, 4.0e10, 1.4e11, 2.8e11", "PBEsol": "1.3e10, 3.9e10, 1.4e11, 2.7e11", "RPBE": "8.6e9, 2.8e10, 1.1e11, 2.2e11", "fastest_over_slowest": "1.6, 1.5, 1.3, 1.2"}}, "routes_in_r²SCAN+rVV10": {"barrier for hopping, in the easiest direction": "Routes of this height span the whole plane. On the corrected potential one of them has 2 moves, of 1.9 and 0.9 Å, and advances by (-1.4, -2.5) Å."}, "sites_and_saddles_in_r²SCAN+rVV10": {"lowest site": {"place": "0.3 Å from a bridge", "nearest_neighbours_A": "2 Al at 2.59, 1 Al at 2.79", "height_over_the_clean_slab's_outermost_atom_A": 1.94, "most_displaced_atom_of_the_slab": "Al, by 0.24 Å", "adatom's_Hirshfeld_moment_muB": 2.02, "cell's_moment_muB": 1.91, "change_in_the_work_function_eV": -0.64, "atoms_around_the_adatom_A": "Ti 0.00 0.00 0.00; Al 1.04 1.19 -2.05; Al -0.52 -1.49 -2.05; Al -1.82 1.05 -1.83; Al 2.25 -1.30 -1.74; Al -0.45 3.56 -1.89; Al -3.31 -1.39 -1.89"}, "saddle of the hop": {"energy_over_the_lowest_site_eV": 0.139, "place": "0.3 Å from an fcc hollow (above no atom of the second layer)", "nearest_neighbours_A": "1 Al at 2.59, 2 Al at 2.70", "height_over_the_clean_slab's_outermost_atom_A": 1.99, "most_displaced_atom_of_the_slab": "Al, by 0.20 Å", "adatom's_Hirshfeld_moment_muB": 2.04, "cell's_moment_muB": 1.96, "change_in_the_work_function_eV": -0.64, "adatom's_rough_share_of_the_motion_along_the_path": 0.66, "atoms_around_the_adatom_A": "Ti 0.00 0.00 0.00; Al 0.00 1.44 -2.15; Al 1.42 -1.17 -1.97; Al -1.43 -1.17 -1.97; Al 2.76 1.28 -1.86; Al -2.76 1.28 -1.86; Al 0.00 -3.60 -1.95"}}, "clean_surface": {"work_function_eV": {"r²SCAN+rVV10": 4.14, "PBEsol": 4.09, "RPBE": 3.94}}, "free_atom": {"moment_muB": {"r²SCAN+rVV10": 4.0, "PBEsol": 4.0, "RPBE": 3.7}, "note": "Each is that method's lowest state, while the real atom has 2 unpaired electrons (by ASE's table)."}, "run_times": ["r²SCAN+rVV10 relaxation of a bulk metal in the DFT code (1 atoms): 7 s on 8 vCPUs (AMD EPYC).", "r²SCAN+rVV10 relaxation of a clean slab (64 atoms): 74 s on 16 vCPUs (AMD EPYC).", "search for sites and paths on the learned potential PET-MAD-S v1.6.0 (65 atoms): 166 s on 8 vCPUs (Intel Xeon).", "r²SCAN+rVV10 single points that steer the search in the DFT code, 5 runs (65 atoms): 41 to 394 s each on 16 vCPUs (AMD EPYC, Intel Xeon, Intel Xeon 6975P-C).", "search for sites and paths on the learned potential PET-OMAD-S v1.0.0, corrected to the DFT points so far, 4 runs (65 atoms): 104 to 315 s each on 8 vCPUs (AMD EPYC, Intel Xeon).", "r²SCAN+rVV10 points that settle a minimum, and its search for lower states, in the DFT code, 2 runs (65 atoms): 174 to 261 s each on 16 vCPUs (AMD EPYC 9755, Intel Xeon 6975P-C).", "r²SCAN+rVV10 points that settle a saddle, and its search for lower states, in the DFT code, 2 runs (65 atoms): 245 to 558 s each on 16 vCPUs (AMD EPYC, Intel Xeon 6975P-C).", "r²SCAN+rVV10 single point of a clean slab, with the search for lower states, in the DFT code (64 atoms): 85 s on 16 vCPUs (AMD EPYC).", "r²SCAN+rVV10 states of a free atom in the DFT code (1 atoms): 146 s on 8 vCPUs (AMD EPYC).", "r²SCAN+rVV10 single points for the adatom's vibrations in the DFT code, 2 runs (65 atoms): 367 to 507 s each on 16 vCPUs (Intel Xeon, Intel Xeon 6975P-C).", "PBEsol relaxation of a bulk metal in the DFT code (1 atoms): 5 s on 8 vCPUs (AMD EPYC).", "PBEsol relaxation of a clean slab, 2 runs (64 atoms): 7 to 40 s each on 16 vCPUs (AMD EPYC).", "PBEsol single point of a clean slab, with the search for lower states, in the DFT code (64 atoms): 60 s on 16 vCPUs (AMD EPYC).", "PBEsol states of a free atom in the DFT code (1 atoms): 24 s on 8 vCPUs (AMD EPYC).", "PBEsol points that settle a minimum, and its search for lower states, in the DFT code (65 atoms): 260 s on 16 vCPUs (Intel Xeon).", "PBEsol points that settle a saddle, and its search for lower states, in the DFT code, 2 runs (65 atoms): 184 to 332 s each on 16 vCPUs (Intel Xeon).", "RPBE relaxation of a bulk metal in the DFT code (1 atoms): 6 s on 8 vCPUs (AMD EPYC).", "RPBE relaxation of a clean slab, 2 runs (64 atoms): 7 to 44 s each on 16 vCPUs (AMD EPYC).", "RPBE single point of a clean slab, with the search for lower states, in the DFT code (64 atoms): 57 s on 16 vCPUs (AMD EPYC).", "RPBE states of a free atom in the DFT code (1 atoms): 65 s on 8 vCPUs (AMD EPYC).", "RPBE points that settle a minimum, and its search for lower states, in the DFT code (65 atoms): 144 s on 16 vCPUs (AMD EPYC).", "RPBE points that settle a saddle, and its search for lower states, in the DFT code, 2 runs (65 atoms): 123 to 305 s each on 16 vCPUs (AMD EPYC, Intel Xeon)."]}